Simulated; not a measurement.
{"formula": "Ti5Mn4", "space_group": "P-3m1", "property": "relaxed structure and formation energy", "method": {"name": "r²SCAN", "program": "dft", "known_error": "On magnetic metals in our tests, it missed measured formation enthalpies by 0.08 eV per atom and volumes by 2% on average. Its competing phases and elements may have used any of our builds. Put on one zero, their energies agreed within 0.13 meV per atom in nine of ten, but about one magnetic run in fifty ended in another state."}, "notes": ["A learned potential took the relaxation's first steps, and DFT finished it. No distortion of lower symmetry was looked for, except any that an order of spins or orbitals brings, so the crystal may be unstable against one.", "The hull is built from a list of measured and predicted phases of these elements, in the same method. Most of those were relaxed by a learned potential and then loosely by DFT, which in a few left the potential's cell as it was.", "In our tests the cohesive energies of 22 transition metals missed by 0.4 eV per atom on average, and a compound carries its elements' errors in proportion.", "The states at the Fermi level are averaged over about 0.1 eV.", "A label such as Ti1 counts that element's sites, in the structure's order.", "The formation energy is relative to ω-Ti (lower in r²SCAN than its usual form) and antiferromagnetic δ-Mn (lower in r²SCAN than its usual form).", "Our list of phases has no other structure of this formula, so none was compared.", "r²SCAN can give a metal moments that are too large, or that the real one lacks, and can choose the wrong order.", "r²SCAN's large moments on Mn made several metals' volumes over 5% too large in our tests."], "caution": "Some of these results are doubtful; see the notes after them.", "structure": {"cell": {"a": 4.372, "c": 8.039}, "sites": [["Ti", "1a", 0, 0, 0], ["Ti", "2d", "1/3", "2/3", 0.1986], ["Ti", "2d", "1/3", "2/3", 0.5639], ["Mn", "2c", 0, 0, 0.3286], ["Mn", "2d", "1/3", "2/3", 0.8825]], "relaxed_in": "r²SCAN", "before_relaxation": {"source": "a guess, made by putting other elements into another crystal's structure, and relaxing or resizing it with learned potentials", "space_group": "P-3m1", "cell": {"a": 4.239, "c": 7.786}, "sites": [["Ti", "1a", 0, 0, 0], ["Ti", "2d", "1/3", "2/3", 0.2078], ["Ti", "2d", "1/3", "2/3", 0.584], ["Mn", "2c", 0, 0, 0.3505], ["Mn", "2d", "1/3", "2/3", 0.8901]]}}, "values": {"formation_energy_eV_per_atom": -0.1, "energy_above_hull_meV_per_atom": 10, "cohesive_energy_eV_per_atom": 4.14, "band_gap_eV": 0.0, "states_at_fermi_level_per_eV_per_atom": 0.83, "unenhanced_sommerfeld_coefficient_mJ_per_K2_per_mol_of_atoms": 1.95, "density_g_per_cm3": 5.73, "volume_Å3_per_atom": 14.78, "magnetic_order": "ferrimagnetic", "kind_of_order_is_decided_in_this_method": false, "net_moment_μB_per_formula_unit": 3.33, "dimensions_of_bonding": 3, "is_polar": false, "nearest_neighbours_Å": {"Ti–Mn": 2.54}, "neighbours": {"Ti1": "8 Mn (2 at 2.64 and 6 at 2.70 Å) and 6 Ti at 2.99 Å", "Ti2": "7 Mn (1 at 2.54, 3 at 2.61 and 3 at 2.73 Å) and 7 Ti (1 at 2.94, 3 at 2.99 and 3 at 3.17 Å)", "Ti3": "7 Mn (1 at 2.56, 3 at 2.67 and 3 at 3.15 Å) and 7 Ti (3 at 2.73, 1 at 2.94 and 3 at 3.17 Å)", "Mn1": "10 Ti (7 at 2.64 to 2.73 and 3 at 3.15 Å) and 4 Mn (1 at 2.76 and 3 at 3.04 Å)", "Mn2": "8 Ti at 2.54 to 2.70 Å and 3 Mn at 3.04 Å"}, "lowest_mixture_of_other_formulas": [{"formula": "TiMn", "space_group": "Pm-3m", "share_of_atoms": 0.889, "formation_energy_eV_per_atom": -0.124, "structure_is_by_analogy": true}, {"formula": "Ti", "share_of_atoms": 0.111}], "energy_above_that_mixture_meV_per_atom": 10}, "notes_on_the_results": {"notes": ["The magnetic order is undecided, since the lowest states are too close to rank with confidence."]}, "run_times": {"relaxation_and_ground_state": ["The learned potential PET-OMat, first guess at the structure, which DFT may not use (9 atoms): 11 s on 4 vCPUs (Intel Xeon).", "r²SCAN single point, 9 runs (9 atoms, spin-polarised): from 22 s (81 k-points) to 4.8 min (375 k-points, light settings) on 4 vCPUs (AMD EPYC), summing to 12 min.", "r²SCAN relaxation, 6 runs (spin-polarised): from 12 s (9 atoms, 375 k-points, 2 steps) to 29 s (18 atoms, 225 k-points, 8 steps) on 16 vCPUs (AMD EPYC), summing to 2.0 min.", "r²SCAN single point, 19 runs (9 atoms): from 9 s (405 k-points, light settings) to 35 s (405 k-points, spin-polarised, light settings) on 4 vCPUs (AMD EPYC), summing to 7.4 min.", "r²SCAN single point, 18 runs (spin-polarised): from 9 s (9 atoms, 726 k-points) to 44 s (18 atoms, 288 k-points, light settings) on 16 vCPUs (AMD EPYC), summing to 7.8 min.", "r²SCAN single point with band energies (9 atoms, 726 k-points, bands at 208 k-points, spin-polarised): 18 s on 16 vCPUs (AMD EPYC).", "Together these used 4.0 vCPU-hours."]}}